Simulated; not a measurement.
{"material": "Fm-3m Co₂MnGa(111) on Cmcm HfTe₅(010)", "family": "joints between two conductors", "design": {"substrate": "HfTe5", "film": "Co2MnGa", "fit": 1}, "method": "One abrupt interface between two stoichiometric slabs in vacuum, at 0 K, with the film strained to the substrate. Indices are on the axes of each space group's standard setting. Each crystal was relaxed beforehand in r²SCAN+rVV10 in VASP. The learned potential PET-MAD ranked its faces and endings, and with D3 chose the arrangement, and but for magnetic metals and some other magnets set the film's thinning and inner displacements and each slab's far face, which DFT holds as they are. r²SCAN+rVV10 in our DFT code (PAW, 480 eV, dipole correction) relaxed up to 6 Å on each side of the interface, and the same atoms of each slab alone, for up to three pairs of endings. The values are those of the pair with the highest work of separation less the cost of its two cuts, which is the potential's less what the bare slabs gain in DFT.", "check_against_measurements": {"summary": "The works were compared with published values for 30 pairs. The 6 pairs of solid elements, whose values rest on estimated surface energies, were 0.27 J/m² off (root mean square), but the 24 of a metal on a carbide, nitride or boride, mostly measured as liquid drops and then raised by 28% (the median by which the solid metals' calculated surface energies exceed their liquids' measured surface tensions), were 1.3 J/m² too high on average, and their differences hardly beat predicting none (1.15 against 1.26 J/m²). The work functions of 41 faces, nearly all of elements, were 0.31 eV off, and 0.11 eV too low on average. Works between other compounds, and the distance, are unchecked. About a fifth of the library was added after this comparison: most of its magnets, ordered alloys and semimetals, every crystal of over 24 atoms, and those with Pr, Nd or a noble gas.", "properties": {"work of separation": {"bar": "missed, with an error in a change of 1.18 J/m², against a bar of 0.45 and 1.44 for predicting no change", "least_change_taken_as_resolved": "1.45 J/m²"}, "contact potential": {"bar": "missed, with an error in a change of 0.41 eV, against a bar of 0.30 and 0.82 for predicting no change", "least_change_taken_as_resolved": "0.45 eV"}}}, "warnings": ["r²SCAN often makes a magnetic metal's moments too large, as it may Co₂MnGa's.", "Nothing tests how far the two crystals would react in time, or whether this interface could be grown. Other faces, endings or oxygen contents can give very different values."], "caution": "Some of these results are doubtful; see the notes after them.", "substrate": {"formula": "HfTe5", "space_group": "Cmcm", "lattice_lengths_A": [3.994, 14.745, 13.71], "face": "(010)", "cells_in_the_ending": 1, "outer_planes_before_relaxing": "Te₂, HfTe at 1.5 Å, Te₂ at 2.1 Å", "on_the_relaxed_bare_face": "each element's outermost atom lies at a depth of 0.0 Å for Te and 1.7 Å for Hf", "bare_work_function_eV": 4.56}, "film": {"formula": "Co2MnGa", "space_group": "Fm-3m", "lattice_lengths_A": [5.66, 5.66, 5.66], "face": "(111)", "cells_in_the_ending": 1, "outer_planes_before_relaxing": "Co, Mn at 0.8 Å, Co at 1.6 Å, Ga at 2.5 Å", "on_the_relaxed_bare_face": "each element's outermost atom lies at a depth of 0.0 Å for Co, 0.9 Å for Mn and 2.6 Å for Ga", "note": "The lattice lengths are the unstrained crystal's, and the bare levels the strained film's.", "bare_work_function_eV": 3.93}, "fit": "4 cells of Co₂MnGa(111) on 1 of HfTe₅(010), with [10-1] along [100], in 54.8 Å² and 88 atoms; the film is strained by −0.2% and −1.1% in the plane and +0.7% along its normal", "values": {"work_of_separation_J_per_m2": 2.2, "shortest_distance_across_A": 2.48, "contact_potential_eV": -0.62}, "standard_errors": {"contact_potential_eV": 0.14}, "definitions": {"work_of_separation_J_per_m2": "The energy to part the interface into two relaxed slabs, with the film still strained.", "shortest_distance_across_A": "The shortest distance between an atom of the substrate and one of the film.", "contact_potential_eV": "The film's work function less the substrate's, on the bare faces that join.", "standard_errors": "Rough allowances for tied endings, a field in a slab, charge in r²SCAN's bands or a semimetal's gap on the k-mesh. They aren't statistical, and leave out the method's own error."}, "search": ["the learned potential PET-MAD, with D3's dispersion, relaxed 32 placings of 2 pairs of endings, and has a work of separation of 2.15 J/m² for this one", "HfTe₅ ends, before relaxing and in one cell of its face, in Te₂, HfTe at 1.5 Å, Te₂ at 2.1 Å", "Co₂MnGa ends, before relaxing and in one cell of its face, in Co, Mn at 0.8 Å, Co at 1.6 Å, Ga at 2.5 Å", "the potential has no spin, and was given Ni in place of Co and Cr in place of Mn", "in the search, magnetic Co₂MnGa kept its bulk's structure throughout"], "other_endings": [], "bonding": "shortest distance across 2.48 Å (Co–Te, the film's atom first); contacts within 1.17 times their covalent radii and 0.7 Å of both atoms' shortest: Co–Te 21.9 per nm² at 2.48–2.88 Å, Mn–Te 12.8 per nm² at 2.63–2.95 Å, Mn–Hf 1.8 per nm² at 3.36 Å", "magnetism": ["bulk Co₂MnGa is ferromagnetic, with 0.8 µB on Co and 3.0 µB on Mn and 4.4 µB for each formula unit, which came lowest from 10 collinear starts in VASP's r²SCAN before it was relaxed, by 36 meV for each magnetic atom; longer and non-collinear orders weren't tried, and the real crystal's may differ", "in our DFT code's spheres, which differ from VASP's, its magnetic atoms nearest the interface have 0.8 to 1.6 µB on Co, against 2.1 µB on Co at the bare face; inside the slab they have 2.9 to 3.0 µB on Mn and 0.9 µB on Co", "with spins started as in the bulk, the joined cell has 77.3 µB, and its parts 85.9"], "moments_of_the_structures_atoms_bohr_magnetons": [-0.0, -0.0, 0.0, 0.0, -0.0, -0.0, -0.0, -0.0, 0.0, -0.0, 0.0, 0.0, 0.0, -0.0, 0.01, 0.04, 0.02, 0.0, -0.01, -0.0, -0.09, -0.04, -0.0, 0.0, -0.08, 1.32, 3.13, 1.16, -0.07, 0.86, 2.95, 0.9, -0.07, 0.9, 2.91, 0.96, -0.08, 1.11, 2.89, 1.6, -0.09, 1.32, 3.13, 1.14, -0.07, 0.84, 2.92, 0.92, -0.07, 0.89, 2.88, 0.98, -0.07, 1.11, 2.98, 0.99, -0.09, 1.32, 3.12, 1.14, -0.07, 0.81, 2.91, 0.93, -0.07, 0.82, 2.89, 0.99, -0.07, 1.13, 3.21, 0.76, -0.09, 1.32, 3.12, 1.15, -0.07, 0.82, 2.93, 0.89, -0.07, 0.87, 2.98, 1.06, -0.07, 1.28, 3.27, 1.41], "structure": {"cell_A": [[3.994, 0.0, 0.0], [0.0, 13.71, 0.0], [0.0, 0.0, 40.32]], "symbols": "Te Te Te Hf Te Te Te Te Hf Te Te Te Te Te Te Hf Te Te Te Te Hf Te Te Te Ga Co Mn Co Ga Co Mn Co Ga Co Mn Co Ga Co Mn Co Ga Co Mn Co Ga Co Mn Co Ga Co Mn Co Ga Co Mn Co Ga Co Mn Co Ga Co Mn Co Ga Co Mn Co Ga Co Mn Co Ga Co Mn Co Ga Co Mn Co Ga Co Mn Co Ga Co Mn Co", "substrate_atoms": 24, "positions_from_the_learned_potential_A": [[1.99, 2.04, 7.45], [1.99, 4.8, 7.44], [3.99, 10.29, 8.78], [3.99, 3.43, 9.13], [1.99, 7.73, 9.48], [1.99, 12.84, 9.48], [3.99, 5.97, 10.67], [3.99, 0.89, 10.68], [2.0, 10.28, 10.99], [1.99, 3.44, 11.33], [0.0, 11.66, 12.67], [0.0, 8.9, 12.67], [3.99, 2.05, 14.78], [3.99, 4.81, 14.78], [1.99, 10.58, 15.77], [2.0, 3.53, 16.47], [0.01, 7.99, 16.08], [3.96, 13.05, 16.77], [1.99, 6.27, 17.48], [1.98, 1.13, 18.34], [3.99, 10.37, 17.8], [0.0, 3.96, 18.78], [1.99, 11.59, 19.59], [3.98, 8.11, 19.61], [1.99, 2.42, 32.88], [3.98, 1.27, 32.05], [3.98, 3.56, 31.23], [1.99, 2.42, 30.41], [3.98, 1.27, 29.59], [3.98, 3.56, 28.76], [1.99, 2.42, 27.94], [3.98, 1.27, 27.12], [3.98, 3.56, 26.29], [1.99, 2.42, 25.47], [3.98, 1.27, 24.65], [3.98, 3.56, 23.83], [1.99, 2.42, 23.0], [3.98, 1.27, 22.18], [3.98, 3.56, 21.36], [1.99, 2.42, 20.53], [3.98, 12.7, 32.88], [1.99, 11.56, 32.05], [1.99, 0.13, 31.23], [3.98, 12.7, 30.41], [1.99, 11.56, 29.59], [1.99, 0.13, 28.76], [3.98, 12.7, 27.94], [1.99, 11.56, 27.12], [1.99, 0.13, 26.29], [3.98, 12.7, 25.47], [1.99, 11.56, 24.65], [1.99, 0.13, 23.83], [3.98, 12.7, 23.0], [1.99, 11.56, 22.18], [1.99, 0.13, 21.36], [3.98, 12.7, 20.53], [1.99, 9.27, 32.88], [3.98, 8.13, 32.05], [3.98, 10.41, 31.23], [1.99, 9.27, 30.41], [3.98, 8.13, 29.59], [3.98, 10.41, 28.76], [1.99, 9.27, 27.94], [3.98, 8.13, 27.12], [3.98, 10.41, 26.29], [1.99, 9.27, 25.47], [3.98, 8.13, 24.65], [3.98, 10.41, 23.83], [1.99, 9.27, 23.0], [3.98, 8.13, 22.18], [3.98, 10.41, 21.36], [1.99, 9.27, 20.53], [3.98, 5.84, 32.88], [1.99, 4.7, 32.05], [1.99, 6.99, 31.23], [3.98, 5.84, 30.41], [1.99, 4.7, 29.59], [1.99, 6.99, 28.76], [3.98, 5.84, 27.94], [1.99, 4.7, 27.12], [1.99, 6.99, 26.29], [3.98, 5.84, 25.47], [1.99, 4.7, 24.65], [1.99, 6.99, 23.83], [3.98, 5.84, 23.0], [1.99, 4.7, 22.18], [1.99, 6.99, 21.36], [3.98, 5.84, 20.53]], "relaxed_positions_A": [[1.99, 2.04, 7.45], [1.99, 4.8, 7.44], [3.99, 10.29, 8.78], [3.99, 3.43, 9.13], [1.99, 7.73, 9.48], [1.99, 12.84, 9.48], [3.99, 5.97, 10.67], [3.99, 0.89, 10.68], [2.0, 10.28, 10.99], [1.99, 3.44, 11.33], [0.0, 11.66, 12.67], [0.0, 8.9, 12.67], [3.99, 2.05, 14.78], [3.99, 4.81, 14.78], [2.0, 10.41, 15.95], [2.0, 3.48, 16.44], [0.01, 7.95, 16.33], [3.98, 12.89, 16.72], [2.0, 6.1, 17.69], [1.99, 1.07, 18.12], [4.0, 10.35, 18.11], [-0.0, 3.68, 18.84], [2.0, 11.67, 19.7], [3.99, 8.04, 19.8], [2.0, 2.34, 32.93], [3.99, 1.2, 32.1], [3.99, 3.48, 31.28], [2.0, 2.34, 30.46], [3.99, 1.2, 29.63], [3.99, 3.48, 28.81], [2.0, 2.34, 27.99], [3.99, 1.2, 27.17], [3.99, 3.48, 26.34], [2.0, 2.35, 25.5], [3.99, 1.21, 24.7], [3.99, 3.48, 23.87], [2.0, 2.36, 23.01], [3.99, 1.2, 22.18], [3.99, 3.44, 21.46], [2.0, 2.33, 20.41], [3.99, 12.62, 32.93], [2.0, 11.48, 32.1], [2.0, 0.06, 31.28], [3.99, 12.62, 30.46], [2.0, 11.48, 29.63], [2.0, 0.06, 28.81], [3.99, 12.62, 27.99], [2.0, 11.48, 27.17], [2.0, 0.06, 26.34], [3.99, 12.63, 25.54], [2.0, 11.5, 24.72], [2.0, 0.09, 23.9], [3.99, 12.67, 23.12], [2.0, 11.54, 22.28], [2.0, 0.16, 21.47], [3.99, 12.75, 20.69], [2.0, 9.2, 32.93], [3.99, 8.05, 32.1], [3.99, 10.34, 31.28], [2.0, 9.2, 30.46], [3.99, 8.05, 29.63], [3.99, 10.34, 28.81], [2.0, 9.2, 27.99], [3.99, 8.05, 27.17], [3.99, 10.34, 26.34], [2.0, 9.2, 25.53], [3.99, 8.06, 24.71], [3.99, 10.37, 23.9], [2.0, 9.23, 23.08], [3.99, 8.09, 22.28], [3.99, 10.41, 21.47], [2.0, 9.31, 20.54], [3.99, 5.77, 32.93], [2.0, 4.63, 32.1], [2.0, 6.91, 31.28], [3.99, 5.77, 30.46], [2.0, 4.63, 29.63], [2.0, 6.91, 28.81], [3.99, 5.77, 27.99], [2.0, 4.63, 27.17], [2.0, 6.91, 26.34], [3.99, 5.77, 25.51], [2.0, 4.63, 24.67], [2.0, 6.92, 23.89], [3.99, 5.76, 23.05], [2.0, 4.63, 22.13], [2.0, 6.89, 21.46], [3.99, 5.66, 20.54]], "largest_force_eV_per_A": 0.064}, "notes_on_the_results": {"warnings": ["HfTe₅ has few states at its Fermi level, which its faces, strain or doping can therefore move, and it's calculated without spin–orbit coupling. On this k-mesh its slab shows a gap of 0.28 eV, within which that level is unsure, and the standard errors allow half of it.", "The joined cell has rearranged, moving an atom of Te in HfTe₅ by 2.2 Å, and another search could end elsewhere."]}, "run_times": ["structure search with the learned potential PET-MAD and D3 (88 atoms): 106 s on 16 vCPUs (AMD EPYC).", "r²SCAN+rVV10 relaxation of a slab in our DFT code, 3 runs (24 to 88 atoms): 71 to 1,374 s each on 16 vCPUs (AMD EPYC, Intel Xeon).", "r²SCAN+rVV10 single point of a slab in our DFT code, 2 runs (64 to 88 atoms): 131 to 555 s each on 60 vCPUs (AMD EPYC, Intel Xeon).", "r²SCAN+rVV10 single point of a slab in our DFT code (24 atoms): 59 s on 16 vCPUs (Intel Xeon)."]}